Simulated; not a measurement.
{"formula": "AlSbO3", "space_group": "R-3", "property": "Mössbauer parameters", "of": {"nucleus": "121Sb"}, "method": {"name": "r²SCAN+rVV10", "program": "dft", "known_error": "In our tests its isomer shifts missed 16 measured ones by 0.5 mm/s on average, and its quadrupole couplings missed 83 measured ones of various elements, three of them Sb's, by 10% in the median."}, "notes": ["The parameters are for atoms at rest. Velocities are for the γ ray of 37.13 keV. The coupling is eQVzz, for the ground level's tabulated quadrupole moment Q of −543 mb (Stone, IAEA, INDC(NDS)-0833, 2021).", "The isomer shift is against InSb, from the density at the nucleus by a straight line that is fitted to the measured shifts of 16 sites. In our tests that line put InSb itself at +0.47 mm/s, and not at zero. How well it ranks similar crystals hasn't been tested.", "Spin–orbit coupling is left out, which can move the gradients at and beside Sb. In our tests it moved some heavy elements' by next to nothing, and Bi's in Bi₂Se₃ by over half.", "The remaining notes are on the crystal's structure and ground state.", "The gap in r²SCAN+rVV10 is typically 20 to 30% too narrow, by our tests."], "caution": "The crystal's structure or ground state is in some doubt; see the notes after the results.", "values": {"sites": {"Sb": {"isomer_shift_mm_per_s": -2.14, "quadrupole_coupling_mm_per_s": 16.53, "Vzz_1e21_V_per_m2": -37.7, "asymmetry": 0, "Vzz_axis": "along c"}}}, "structure": {"cell": {"a": 4.869, "c": 20.296}, "sites": [["Al", "6c", 0, 0, 0.1667], ["Sb", "6c", 0, 0, 0.4013], ["O", "18f", 0.0003, 0.3528, 0.5511]], "relaxed_in": "r²SCAN+rVV10", "starting_structure": "a calculated one from the Alexandria database"}, "ground_state": {"method": "r²SCAN+rVV10", "program": "dft", "energy_above_hull_meV_per_atom": 1, "magnetic_order": "none"}, "notes_on_the_results": {"notes": ["By Löwdin's projections, Sb's valence shell holds 1.60 s and 1.93 p electrons, of which the p orbital along the axis of Vzz holds 0.94 electrons, and the two across it 0.50 each on average. These counts move charge from anions to cations, so they compare only between sites with like neighbours, and to about 0.03 electron. In our tests such counts followed large changes of a gradient, but not always those of about 10%. In a few test crystals an s electron was worth about −19 mm/s of shift, and a p electron +1.", "The remaining notes are on the crystal's structure and ground state.", "Learned potentials relaxed some other structures of this formula and put them higher, and DFT didn't calculate them, so one may still be lower."]}, "run_times": {"this_property": ["r²SCAN+rVV10 single point with electric field gradients (10 atoms, 320 k-points): 12 s on 4 vCPUs (AMD EPYC).", "r²SCAN+rVV10 single point (10 atoms, 320 k-points): 13 s on 4 vCPUs (AMD EPYC).", "Together these used 1.7 vCPU-minutes."]}}